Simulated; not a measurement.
{"material": "amorphous SiO₂/largely crystalline HfO₂ with an oxide layer of 50% Ho and 50% Lu", "family": "dipole layers between amorphous silica and largely crystalline hafnia", "design": {"dopant": "Lu", "codopant": "Ho", "share": 50}, "added_cations_1e14_per_cm2": {"Ho": 3.63, "Lu": 3.63}, "method": "Learned potentials made this structure. NEP89 quenched the two films, and PET-MAD relaxed them, and then, with every mass set to 25 u, melted the middle of the stack at 5000 K, held it at 3200 K for 4.5 ps, cooled it to 1400 K in 9 ps and then to 100 K, and relaxed it. r²SCAN in our DFT code at 500 eV (PAW, Γ point, dipole correction) then relaxed it for up to 12 steps, towards 0.12 eV/Å. Atoms tagged 0 stayed where the potentials put them, and those tagged 2 moved as one body. The undoped stacks' and crystalline oxides' values were calculated beforehand in our DFT code, with the same PAW files. A threshold shift is the vacuum step of a blank, which is the same stack with a layer of HfO₂, less this stack's. The learned potential is poor for open 4f shells, so it melted Y in place of Ho, and only the DFT relaxation tells the two apart. There Ho is trivalent, with its 4f electrons held in the core, so their levels are left out of the gap.", "check_against_measurements": "This method missed its check: for six elements, differences between mean shifts were 0.32 V off, where 0.25 was allowed and predicting no change gives 0.44. That supports a large change's direction, and not its size. The other quantities are unchecked. No measured shift was compared for Ho. No measured shift was compared for Lu.", "limits": "There is no silicon channel, gate metal or fixed charge, and the layer was put at the interface by hand. The potentials have no explicit long-range electrostatics. PET-MAD's energies favour large dipoles more than r²SCAN's do, so it probably exaggerates differences between layers. The slab's free faces can set its gap. The melt's height is fixed by an assumed volume for each oxide, which the added thickness mostly repeats.", "note": "This is one small glass. Its step scatters from glass to glass by 0.6 to 1.2 V, depending on the layer, so only the mean of many is a prediction. A state's shares are as our DFT code divides it among the atoms, and another division would give other shares.", "caution": "Some of these results are doubtful; see the notes after them.", "zero_of_the_shifts": "The blank only adds HfO₂ to HfO₂, which should shift nothing, yet its vacuum step lies 0.26 ± 0.05 V from that of the stack with no layer, for an unknown cause. So the zero of these shifts is unsure by about that much, and those from the blank were mostly more negative than the measured ones. This layer's mean shift is negative from the blank and positive from the stack with no layer, so the calculation doesn't show which way it moves a threshold.", "threshold_shift_of_all_cells_V": {"mean": -0.219, "standard_error": 0.072, "cells": 128, "mean_from_the_stack_with_no_layer": 0.046}, "r2SCAN": {"vacuum_step_hafnia_less_silica_eV": -1.392, "slab_gap_eV": 4.362, "highest_filled_state_shares": {"O": 0.91, "Si": 0.04, "Hf": 0.0, "Ho": 0.0, "Lu": 0.05}, "lowest_empty_state_shares": {"O": 0.39, "Si": 0.0, "Hf": 0.61, "Ho": 0.0, "Lu": 0.0}, "threshold_shift_V": -0.225, "largest_force_left_eV_per_angstrom": 0.059, "dopants": {"Ho": {"effective_coordination_number": 5.9, "oxygen_bond_angstrom": 2.263, "share_of_its_oxygens_on_Si": 0.38, "share_of_its_oxygens_on_Hf": 0.71}, "Lu": {"effective_coordination_number": 5.11, "oxygen_bond_angstrom": 2.199, "share_of_its_oxygens_on_Si": 0.62, "share_of_its_oxygens_on_Hf": 0.5}}, "Si_O_Si_bridges": 39, "oxygens_on_one_Si": 19, "O_O_bonds": 0}, "structure_from_the_learned_potentials": {"cell_angstrom": [10.5, 10.5, 29.0], "elements": "O O O O Si O Si O O O O O Si O O Si Si Si O Si Si O O O Si O Si O O Si O O O Si O O O O O Si Si O O Si O O O O O Si Si O O O O O O Si Si O Si O O O Si Si O O Si O O Si O O Hf Hf O O O O O O O O O Hf Hf O Hf O Hf Hf Hf Hf O O Hf O Hf O O O O O O O O Hf Hf O Hf Hf Hf O O O Hf O O O O O O Hf O Hf O O O O O O Hf Hf O O O Hf O O O O Hf Hf O Ho O Ho O Lu O O O Lu O Lu O Lu Ho O O Ho O O", "tags": "10110000110111101011100100001110110111110001000101110100000011100101001011211212112221121211122221221211121222221122222121121111121221211112221211111111111111111111", "positions_angstrom": [[4.224, 8.718, 9.749], [8.443, 6.073, 7.831], [5.578, 5.874, 14.95], [3.637, 1.205, 15.365], [9.724, 2.888, 8.313], [2.887, 0.908, 8.017], [4.263, 3.494, 6.985], [10.034, 6.24, 5.821], [0.417, 9.793, 10.098], [1.206, 0.658, 14.131], [4.219, 4.968, 6.318], [9.48, 6.475, 10.35], [3.436, 1.812, 9.269], [5.011, 6.142, 10.255], [3.003, 4.778, 11.853], [7.697, 0.242, 5.842], [7.996, 2.017, 15.044], [8.454, 5.959, 6.198], [0.146, 1.321, 11.915], [2.236, 6.201, 12.028], [1.584, 3.939, 16.589], [3.634, 6.554, 8.18], [2.22, 6.694, 6.015], [2.63, 2.821, 13.527], [1.938, 1.7, 6.931], [7.77, 4.581, 5.608], [6.352, 8.117, 6.102], [4.83, 7.526, 5.958], [7.399, 4.954, 9.98], [10.213, 0.837, 13.48], [8.542, 1.684, 16.526], [3.028, 2.708, 6.229], [8.891, 8.736, 8.916], [8.798, 5.467, 9.284], [8.655, 2.882, 7.125], [9.558, 1.801, 9.535], [8.586, 0.009, 11.141], [7.424, 3.539, 14.981], [9.322, 10.032, 13.666], [9.923, 0.582, 10.58], [7.491, 9.409, 8.485], [9.236, 10.458, 5.399], [0.541, 7.594, 7.916], [2.263, 1.754, 14.722], [6.641, 9.567, 5.37], [3.904, 3.24, 8.577], [10.012, 4.357, 8.947], [6.608, 9.677, 9.819], [6.643, 8.289, 7.685], [3.873, 7.127, 9.691], [6.353, 5.712, 11.044], [5.338, 9.863, 12.008], [7.672, 0.173, 7.476], [7.046, 7.035, 11.607], [0.144, 10.117, 7.684], [0.609, 8.67, 5.515], [5.844, 3.1, 6.814], [0.024, 8.908, 8.764], [0.727, 7.261, 6.316], [7.322, 1.73, 5.29], [9.63, 6.244, 11.969], [2.346, 2.173, 10.366], [2.56, 7.071, 10.696], [1.306, 0.767, 5.758], [0.179, 10.134, 6.053], [5.092, 9.933, 10.402], [0.671, 2.4, 7.731], [8.818, 5.003, 12.588], [3.73, 6.478, 6.582], [7.495, 7.1, 5.556], [4.607, 0.894, 9.929], [7.357, 3.101, 6.197], [7.909, 8.727, 16.466], [8.271, 6.583, 18.52], [7.691, 7.017, 23.282], [1.578, 3.444, 19.673], [8.301, 3.828, 18.603], [8.839, 1.768, 23.71], [9.427, 7.607, 12.797], [9.165, 3.519, 21.897], [2.675, 8.759, 19.725], [0.148, 8.736, 20.06], [3.588, 5.264, 23.707], [1.191, 3.515, 21.704], [1.152, 8.767, 23.662], [9.375, 1.902, 18.29], [9.012, 8.366, 14.748], [8.84, 8.766, 23.71], [6.546, 3.341, 19.509], [6.44, 3.52, 21.697], [6.462, 10.499, 19.616], [6.291, 7.598, 15.838], [4.024, 8.877, 18.066], [7.691, 3.518, 23.283], [3.594, 8.771, 23.706], [6.398, 8.769, 23.651], [5.03, 8.77, 22.176], [8.131, 6.516, 15.114], [10.282, 8.768, 22.188], [3.594, 1.768, 23.706], [10.4, 0.151, 18.158], [3.91, 3.518, 21.889], [1.354, 2.568, 15.789], [2.924, 7.144, 17.658], [2.676, 10.344, 17.825], [3.915, 7.018, 21.897], [2.683, 3.566, 17.811], [5.03, 1.77, 22.176], [7.694, 0.016, 23.283], [1.15, 1.769, 23.664], [10.282, 1.769, 22.189], [2.444, 3.516, 23.286], [1.417, 10.478, 19.525], [5.932, 4.818, 12.38], [9.163, 7.021, 21.891], [6.394, 5.268, 23.654], [2.444, 7.018, 23.287], [6.441, 7.016, 21.695], [1.193, 7.02, 21.703], [5.694, 5.282, 19.892], [3.914, 0.02, 21.89], [0.398, 6.975, 18.058], [5.239, 8.716, 19.973], [2.449, 0.017, 23.288], [9.34, 2.065, 14.062], [1.616, 7.07, 19.638], [0.068, 1.87, 20.093], [5.29, 1.755, 20.069], [0.327, 3.39, 17.998], [1.146, 5.272, 23.655], [6.795, 8.67, 14.11], [8.836, 5.27, 23.706], [5.028, 5.267, 22.178], [6.69, 7.188, 19.565], [6.398, 1.77, 23.65], [0.056, 5.204, 20.003], [5.616, 7.163, 17.825], [7.334, 5.132, 13.935], [2.592, 1.717, 19.636], [9.167, 0.018, 21.897], [1.192, 0.017, 21.707], [6.442, 0.017, 21.697], [9.704, 5.25, 18.182], [10.278, 5.271, 22.182], [2.799, 4.884, 15.8], [5.184, 10.295, 14.318], [2.672, 5.285, 19.719], [9.446, 8.653, 18.054], [7.755, 8.969, 19.479], [7.495, 9.02, 12.048], [0.686, 5.645, 12.027], [5.368, 3.378, 17.939], [0.131, 8.299, 15.793], [3.931, 1.655, 17.873], [2.623, 6.672, 13.54], [1.65, 6.875, 15.947], [5.349, 10.496, 17.975], [1.493, 3.251, 11.795], [3.95, 4.801, 13.865], [0.418, 5.117, 16.372], [4.65, 8.781, 15.923], [4.19, 5.262, 18.045], [6.818, 1.044, 14.566], [7.761, 1.505, 19.408]]}, "structure_after_r2SCAN": {"cell_angstrom": [10.5, 10.5, 29.0], "elements": "O O O O Si O Si O O O O O Si O O Si Si Si O Si Si O O O Si O Si O O Si O O O Si O O O O O Si Si O O Si O O O O O Si Si O O O O O O Si Si O Si O O O Si Si O O Si O O Si O O Hf Hf O O O O O O O O O Hf Hf O Hf O Hf Hf Hf Hf O O Hf O Hf O O O O O O O O Hf Hf O Hf Hf Hf O O O Hf O O O O O O Hf O Hf O O O O O O Hf Hf O O O Hf O O O O Hf Hf O Ho O Ho O Lu O O O Lu O Lu O Lu Ho O O Ho O O", "tags": "10110000110111101011100100001110110111110001000101110100000011100101001011211212112221121211122221221211121222221122222121121111121221211112221211111111111111111111", "positions_angstrom": [[4.338, 8.713, 9.73], [8.443, 6.073, 7.831], [5.888, 5.768, 14.823], [4.077, 1.13, 15.211], [9.724, 2.888, 8.313], [2.887, 0.908, 8.017], [4.263, 3.494, 6.985], [10.034, 6.24, 5.821], [0.455, 9.765, 10.086], [1.658, 0.572, 13.935], [4.219, 4.968, 6.318], [9.578, 6.48, 10.264], [3.467, 1.799, 9.26], [5.111, 6.132, 10.208], [3.167, 4.754, 11.767], [7.697, 0.242, 5.842], [8.42, 1.944, 14.949], [8.454, 5.959, 6.198], [0.373, 1.271, 11.831], [2.417, 6.17, 11.994], [2.07, 3.784, 16.448], [3.634, 6.554, 8.18], [2.22, 6.694, 6.015], [3.006, 2.771, 13.398], [1.938, 1.7, 6.931], [7.77, 4.581, 5.608], [6.352, 8.117, 6.102], [4.83, 7.526, 5.958], [7.461, 4.898, 9.929], [10.617, 0.767, 13.406], [8.994, 1.552, 16.405], [3.028, 2.708, 6.229], [8.889, 8.744, 8.939], [8.834, 5.46, 9.256], [8.655, 2.882, 7.125], [9.584, 1.797, 9.534], [8.688, 0.062, 11.218], [7.857, 3.469, 14.915], [9.774, 9.959, 13.651], [10.006, 0.59, 10.569], [7.491, 9.409, 8.485], [9.236, 10.458, 5.399], [0.541, 7.594, 7.916], [2.701, 1.659, 14.562], [6.641, 9.567, 5.37], [3.904, 3.24, 8.577], [10.012, 4.357, 8.947], [6.679, 9.716, 9.839], [6.643, 8.289, 7.685], [3.969, 7.129, 9.668], [6.435, 5.633, 10.995], [5.458, 9.814, 12.021], [7.672, 0.173, 7.476], [7.141, 6.915, 11.618], [0.144, 10.117, 7.684], [0.609, 8.67, 5.515], [5.844, 3.1, 6.814], [0.024, 8.908, 8.764], [0.727, 7.261, 6.316], [7.322, 1.73, 5.29], [9.809, 6.195, 11.852], [2.368, 2.178, 10.33], [2.69, 7.093, 10.7], [1.306, 0.767, 5.758], [0.179, 10.134, 6.053], [5.16, 9.935, 10.429], [0.671, 2.4, 7.731], [9.027, 4.911, 12.411], [3.73, 6.478, 6.582], [7.495, 7.1, 5.556], [4.629, 0.88, 9.943], [7.357, 3.101, 6.197], [8.36, 8.556, 16.343], [8.844, 6.432, 18.328], [8.349, 6.853, 23.073], [2.2, 3.286, 19.476], [8.902, 3.676, 18.444], [9.497, 1.603, 23.501], [9.609, 7.581, 12.626], [9.823, 3.354, 21.688], [3.268, 8.615, 19.559], [0.748, 8.574, 19.844], [4.247, 5.099, 23.499], [1.849, 3.35, 21.495], [1.81, 8.602, 23.454], [9.96, 1.745, 18.101], [9.404, 8.269, 14.616], [9.498, 8.601, 23.501], [7.136, 3.191, 19.294], [7.098, 3.355, 21.488], [7.07, 10.342, 19.401], [6.706, 7.476, 15.667], [4.581, 8.731, 17.909], [8.349, 3.353, 23.075], [4.253, 8.606, 23.498], [7.057, 8.604, 23.442], [5.689, 8.605, 21.968], [8.448, 6.415, 14.878], [10.941, 8.604, 21.979], [4.252, 1.604, 23.497], [10.949, -0.019, 17.953], [4.568, 3.353, 21.68], [1.781, 2.421, 15.645], [3.479, 6.994, 17.507], [3.237, 10.202, 17.643], [4.573, 6.854, 21.688], [3.256, 3.39, 17.599], [5.688, 1.605, 21.968], [8.352, -0.148, 23.074], [1.808, 1.605, 23.456], [10.94, 1.604, 21.98], [3.102, 3.352, 23.078], [1.988, 10.326, 19.316], [6.089, 4.67, 12.292], [9.821, 6.856, 21.683], [7.052, 5.104, 23.445], [3.102, 6.853, 23.079], [7.099, 6.852, 21.486], [1.851, 6.856, 21.494], [6.281, 5.122, 19.68], [4.572, -0.144, 21.681], [0.968, 6.83, 17.863], [5.842, 8.572, 19.782], [3.107, -0.147, 23.08], [9.788, 2.021, 13.998], [2.219, 6.914, 19.422], [0.687, 1.701, 19.881], [5.897, 1.594, 19.852], [0.916, 3.259, 17.827], [1.804, 5.108, 23.446], [7.164, 8.648, 14.005], [9.495, 5.106, 23.498], [5.686, 5.103, 21.97], [7.264, 7.036, 19.356], [7.056, 1.606, 23.442], [0.68, 5.059, 19.812], [6.144, 7.012, 17.645], [7.588, 5.001, 13.806], [3.202, 1.56, 19.457], [9.825, -0.147, 21.688], [1.851, -0.148, 21.499], [7.1, -0.148, 21.488], [10.274, 5.107, 18.017], [10.936, 5.106, 21.974], [3.266, 4.746, 15.662], [5.591, 10.238, 14.26], [3.292, 5.122, 19.492], [10.002, 8.483, 17.852], [8.345, 8.807, 19.268], [7.682, 8.91, 11.937], [0.866, 5.635, 11.971], [5.955, 3.234, 17.729], [0.536, 8.099, 15.627], [4.524, 1.51, 17.708], [2.856, 6.581, 13.509], [2.138, 6.754, 15.801], [5.934, 10.334, 17.765], [1.625, 3.247, 11.814], [4.245, 4.705, 13.691], [0.898, 4.963, 16.187], [5.063, 8.661, 15.776], [4.751, 5.101, 17.813], [7.234, 0.997, 14.443], [8.365, 1.35, 19.224]]}, "notes_on_the_results": {"known_limit": "Where our DFT code holds a lanthanide's 4f shell in the core, it uses pslibrary's PAW files with an added f projector. That projector was set by agreement with VASP, so a repeat in VASP isn't wholly independent. "}, "run_times": ["melt and quench of 2 cells with the learned potential PET-MAD, 64 runs (164 atoms): 3,390 to 8,119 s each on 4 vCPUs (AMD EPYC).", "r²SCAN relaxation in our DFT code, 128 runs (164 atoms): 139 to 1,400 s each on 16 vCPUs (AMD EPYC, Intel Xeon).", "HSE06 single point in our DFT code, 4 runs (164 atoms): 642 to 1,086 s each on 16 vCPUs (AMD EPYC, Intel Xeon)."]}